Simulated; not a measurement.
{"formula": "Hf4Sn2CN", "space_group": "P-3m1", "property": "electric field gradients and quadrupole couplings", "method": {"name": "r²SCAN", "program": "dft", "known_error": "In our tests on 74 crystals, 83 quadrupole couplings of various elements lay typically 10% from the measured ones, and within 25% four times in five, though small ones can be far off."}, "notes": ["The gradients are for atoms at rest. Vzz is the tensor's principal value of largest size. A coupling is the size of eQVzz/h, for the isotope's tabulated quadrupole moment Q (Stone, IAEA, INDC(NDS)-0833, 2021). A site's number counts its element's sites in the structure's order.", "Spin–orbit coupling is left out, which can move the gradients at and beside Hf and Sn. In our tests it moved some heavy elements' by next to nothing, and Bi's in Bi₂Se₃ by over half."], "caution": "Some of these results are doubtful; see the notes after them.", "values": {"sites": {"Hf1": {"Vzz_1e21_V_per_m2": 10.0, "asymmetry": 0.0, "isotope": "177Hf", "quadrupole_coupling_size_MHz": 816, "highest_NQR_line_MHz": 175}, "Hf2": {"Vzz_1e21_V_per_m2": 5.91, "asymmetry": 0.0, "isotope": "177Hf", "quadrupole_coupling_size_MHz": 482, "highest_NQR_line_MHz": 103}, "Sn": {"Vzz_1e21_V_per_m2": -25.3, "asymmetry": 0.0}, "C": {"Vzz_1e21_V_per_m2": 0.23, "asymmetry": 0.0}, "N": {"Vzz_1e21_V_per_m2": -0.36, "asymmetry": 0.0, "Vzz_axis": "along c", "isotope": "14N", "quadrupole_coupling_size_MHz": 0.176, "highest_NQR_line_MHz": 0.132}}}, "structure": {"cell": {"a": 3.293, "c": 14.441}, "sites": [["Hf", "2d", "1/3", "2/3", 0.0859], ["Hf", "2d", "1/3", "2/3", 0.4147], ["Sn", "2d", "1/3", "2/3", 0.7485], ["C", "1a", 0, 0, 0], ["N", "1b", 0, 0, 0.5]], "relaxed_in": "r²SCAN", "starting_structure": "a calculated one, made by putting other elements into a structure from the Materials Project or the Crystallography Open Database and relaxing it with the learned potential PET-OMat"}, "ground_state": {"method": "r²SCAN", "program": "dft", "energy_above_hull_meV_per_atom": 34, "magnetic_order": "none"}, "notes_on_the_results": {"notes": ["At N, a coarser mesh of k-points changes the gradient by 11%.", "By Löwdin's projections, N's p orbital along the axis of Vzz holds 1.39 electrons, and the two across it 1.38 each on average. These counts move charge from anions to cations, so they compare only between sites with like neighbours, and to about 0.03 electron. In our tests an imbalance of under 0.2 electron followed the gradient poorly.", "At Hf1, Hf2, Sn and C, a coarser mesh of k-points may change the gradient by up to a quarter, or by 0.04 × 10²¹ V/m² where it is small."]}, "run_times": {"this_property": ["r²SCAN single point with electric field gradients, 2 runs (8 atoms): 10 s (1,805 k-points) and 36 s (3,750 k-points) on 16 vCPUs (AMD EPYC).", "r²SCAN single point (8 atoms, 900 k-points): 32 s on 4 vCPUs (AMD EPYC).", "Together these used 14 vCPU-minutes."]}}